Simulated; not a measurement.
{"formula": "Rh2GeSi", "space_group": "Pmn2_1", "property": "plasma frequency and Fermi velocity", "method": {"name": "r²SCAN", "program": "The DFT code and BoltzTraP2 26.3.1", "known_error": "In our tests on 28 metals, its plasma frequencies missed the measured ones by 13% in the median and were mostly too high, most of all in the magnets Fe and FeSn, at 1.7 and 2.6 times the measured."}, "notes": ["BoltzTraP2 interpolated the bands from 5292 irreducible k-points. The sums over the Fermi surface are at 300 K, without spin–orbit coupling. The plasma frequency is Drude's, unscreened. All electrons are taken to have one mean free path λ, which isn't calculated. Correlations that make electrons heavier are left out."], "structure": {"cell": {"a": 3.174, "b": 5.627, "c": 6.421}, "sites": [["Rh", "2a", 0, 0.24, 0], ["Rh", "2a", 0, 0.7543, 0.0956], ["Ge", "2a", 0, 0.5634, 0.7407], ["Si", "2a", 0, 0.0608, 0.3603]], "relaxed_in": "r²SCAN", "starting_structure": "a calculated one from the Open Quantum Materials Database"}, "values": {"plasma_frequency_eV": 2.96, "rms_fermi_velocity_1e5_m_per_s": 3.59, "resistivity_times_mean_free_path_1e-16_ohm_m2": 21.7, "lowest_plasma_frequency_eV": 1.52, "highest_plasma_frequency_eV": 4.19, "resistivity_times_mean_free_path_along_best_axis_1e-16_ohm_m2": 11.5, "resistivity_times_mean_free_path_along_worst_axis_1e-16_ohm_m2": 71.7}, "ground_state": {"method": "r²SCAN", "program": "dft", "energy_above_hull_meV_per_atom": 14, "magnetic_order": "none"}, "notes_on_the_results": {"notes": ["The plasma frequency is 4.19 eV along a, 2.54 along c and 1.52 along b, with a root mean square of 2.96. On their own k-mesh, these sums have 0.37 states per eV and atom at the Fermi level.", "The resistivity times λ is 11.5 × 10⁻¹⁶ Ω m² along a, 26.8 along c and 71.7 along b, with a harmonic mean of 21.7.", "The remaining notes are on the crystal's structure and ground state.", "The crystal lies 14 meV per atom above another structure of this formula, one from OQMD in space group P2_1/c."]}, "run_times": {"this_property": ["r²SCAN single point with band energies (8 atoms, 360 k-points, bands at 117 k-points): 42 s on 4 vCPUs (Intel Xeon).", "r²SCAN single point with band energies, 12 runs (8 atoms, 360 k-points): from 11 s (bands at 308 k-points) to 39 s (bands at 1,323 k-points) on 16 vCPUs, summing to 4.4 min.", "BoltzTraP2, band interpolation and Boltzmann transport, 4 runs (8 atoms, 6 bands): from 4 s (117 irreducible k-points) to 25 s (2,016 irreducible k-points) on 4 vCPUs (AMD EPYC), summing to 40 s.", "BoltzTraP2, band interpolation and Boltzmann transport (8 atoms, 6 bands, 5,292 irreducible k-points): 89 s on 32 vCPUs (AMD EPYC).", "Together these used 2.1 vCPU-hours."]}}